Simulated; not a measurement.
{"formula": "CoPd2Se6", "space_group": "C2/m", "property": "one free layer's structure and bands, and the energy to peel it off the crystal", "method": {"name": "r²SCAN+rVV10", "program": "dft", "known_error": "In our tests its exfoliation energies lay within the wide scatter of measurements for three crystals and 35% under the one measurement for a fourth, and of gapless layers only graphene has been compared, whose work function it put 0.3 eV too low."}, "notes": ["Energies are for each Å² that the layer has in the crystal.", "The layer's values leave out spin–orbit coupling.", "The shortest contact between the crystal's layers is Se–Se.", "The layer was relaxed with about 14 Å of vacuum between its images, keeping its symmetry, and wasn't tested for distortions or unstable vibrations. Its cell is converged to about 0.3% by its stress, with any steps made between relaxations in fixed cells.", "The space group and the ground state are the bulk crystal's, as are the sizes of the errors in the later notes, though their warnings about the method hold for the layer too."], "caution": "Some of these results are doubtful; see the notes after them.", "values": {"exfoliation_energy_meV_per_Å2": 27.7, "exfoliation_energy_meV_per_atom": 106, "exfoliation_energy_from_a_better_stacking_meV_per_Å2": 38.7, "layer_band_gap_eV": 0.0, "layer_states_at_fermi_level_per_eV_per_atom": 0.37, "layer_work_function_eV": 5.69, "layer_magnetic_order": "none", "layer_thickness_between_outermost_nuclei_Å": 2.81, "layer_strain_when_freed_percent": {"least": -4.4, "greatest": -2.2}, "layer_spacing_in_the_crystal_Å": 5.41, "shortest_contact_between_layers_Å": 3.11}, "structure": {"free_layer": {"layer_group_in_its_standard_setting": "c2/m11", "cell": {"a": 3.511, "b": 9.368, "gamma": 100.8}, "columns": ["element", "x", "y", "height_Å"], "atoms": [["Co", 0.0, 0.0, 0.0], ["Pd", 0.3358, 0.6715, -0.026], ["Pd", 0.6642, 0.3285, 0.026], ["Se", 0.2214, 0.4428, -1.405], ["Se", 0.8965, 0.7931, -1.388], ["Se", 0.5506, 0.1013, -1.318], ["Se", 0.4494, 0.8987, 1.318], ["Se", 0.1035, 0.2069, 1.388], ["Se", 0.7786, 0.5572, 1.405]], "relaxed_in": "r²SCAN+rVV10"}, "bulk_crystal": {"cell": {"a": 10.833, "b": 3.672, "c": 11.093, "beta": 122.09}, "sites": [["Co", "2a", 0, 0, 0], ["Pd", "4i", 0.3341, 0, 0.6715], ["Se", "4i", 0.0971, 0, 0.4358], ["Se", "4i", 0.2277, 0, 0.216], ["Se", "4i", 0.4348, 0, 0.0932]], "relaxed_in": "r²SCAN+rVV10", "starting_structure": "a calculated one from the Alexandria database"}}, "ground_state": {"method": "r²SCAN+rVV10", "program": "dft", "energy_above_hull_meV_per_atom": 52, "magnetic_order": "none"}, "notes_on_the_results": {"notes": ["By an estimate from runs of rigid layers, the crystal would gain 11.0 meV/Å² by sliding its layers to another stacking."]}, "run_times": {"this_property": ["r²SCAN+rVV10 single point, 48 runs (9 atoms): from 16 s (96 k-points, cell with vacuum) to 66 s (1,080 k-points) on 16 vCPUs, summing to 32 min.", "r²SCAN+rVV10 relaxation in a fixed cell, 11 runs (9 atoms, 90 k-points, cell with vacuum): from 16 s (4 steps) to 52 s (spin-polarised, 5 steps) on 16 vCPUs, summing to 6.8 min.", "r²SCAN+rVV10 single point with band energies (9 atoms, 96 k-points, bands at 114 k-points, cell with vacuum): 25 s on 16 vCPUs (AMD EPYC).", "Together these used 10 vCPU-hours."]}}